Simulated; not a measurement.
{"formula": "RuTe2", "space_group": "Pa-3", "property": "point defect", "of": {"defect": "Te vacancy"}, "method": {"name": "DD-RSH-CAM supercell at one k-point, with the atoms held where r²SCAN left them after a search in PBEsol, and corrected for its size", "program": "VASP 6.6.1, with our DFT code for the band gap and the permittivities, our DFT code for the step to the valence-band top, and pydefect 0.10.1 for the correction", "known_error": "Seven anion vacancies' levels were 0.2 eV from measured ones on average. Any check of this hybrid's levels against measurement, here or in the notes, used r²SCAN's step from the supercell's highest filled level to the valence-band top. None was repeated with the hybrid's own step, which is used here. That step is calculated in our DFT code, and is taken to be the same in VASP."}, "notes": ["Those differ slightly, which adds to the error of any difference between the runs, and can by itself fail a check.", "Charges from +2 to −2 were calculated, in a supercell of 48 atoms whose images lie 11.2 Å apart. There, at one mean-value k-point, away from Γ, VASP relaxed 15 defect structures with PBEsol, and then, with r²SCAN, the best at each charge that the defect held. A relaxation stops, often at its first step in the second functional, once it is predicted to gain under 4 meV more in the first or 8 meV in the second, and that gain is counted. One that runs out of steps may have up to 50 meV left. The size correction (after Kumagai and Oba) uses a static permittivity of 23, from our DFT code's perturbation theory with r²SCAN. That functional gives this crystal a direct gap of only 0.51 eV, so the permittivity is a rough one, from a coarse k-mesh that avoids the points of high symmetry.", "The remaining notes are on the crystal's structure and ground state.", "A real form can lie above another if it is made at high pressure or temperature. DFT can also misrank two forms, as r²SCAN puts rutile above anatase, and hcp Co above bcc."], "caution": "Some of these results are doubtful; see the notes after them.", "values": {"host_band_gap_eV": 0.58, "stable_charges": [2, 1, 0], "transition_levels": [{"charges": "+2/+1", "above_valence_band_eV": 0.2, "below_conduction_band_eV": 0.39}, {"charges": "+1/0", "above_valence_band_eV": 0.42, "below_conduction_band_eV": 0.16}]}, "structure": {"cell": {"a": 6.442}, "sites": [["Ru", "4a", 0, 0, 0], ["Te", "8c", 0.3734, 0.3734, 0.3734]], "relaxed_in": "r²SCAN", "starting_structure": "a measured one from the Crystallography Open Database"}, "ground_state": {"method": "r²SCAN", "program": "our DFT code", "energy_above_hull_meV_per_atom": 11, "magnetic_order": "none"}, "notes_on_the_results": {"notes": ["VASP then ran DD-RSH-CAM on three of the defect's structures and on the perfect cell, with the atoms held. Those are the states that were stable in r²SCAN or might become so, and the hybrid hasn't tested any other charge. The valence-band top is the perfect cell's highest level, moved by DD-RSH-CAM's own step from its k-point to the true top, and the gap of 0.6 eV is DD-RSH-CAM's by our DFT code. These values leave out spin–orbit coupling, which narrows the ground state's gap by 0.02 eV. The step from the perfect cell's highest filled level to the valence-band top is 0.22 eV, by two DD-RSH-CAM runs in our DFT code on r²SCAN's structures: the perfect supercell at its one k-point, and the crystal's own cell on a k-mesh. Having only one k-point shifts that level, usually downwards through the exact exchange, and counting the step from it cancels that error. DD-RSH-CAM's share of exact exchange falls from 100% at short range to 6% at long range, which is the inverse of the crystal's electronic permittivity, and is half way between at 0.4 Å. Where a band edge is made of d levels whose shell isn't full, DD-RSH-CAM's gap can be far too wide: by 1 to 3 eV in the monoxides from MnO to NiO (Liu et al., 2020, J. Phys.: Condens. Matter 32, 015502). In our tests it is 0.7 eV too wide in TiO₂, whose shell is empty, and in LiCoO₂, whose cobalt has no moment, it is 6.5 eV where HSE06 gives 4.2.", "As the Fermi level rises through the gap, the defect's charge goes from +2 to +1, then 0. (+2/+1) lies 0.20 eV above the valence-band top and 0.39 eV below the conduction-band bottom. (+1/0) lies 0.42 eV above the valence-band top and 0.16 eV below the conduction-band bottom. No negative state was found to be stable in the gap.", "Counting from the valence-band top, the study from r²SCAN's energies, in HSE06's gap of 0.7 eV, has (+2/+1) at 0.54 eV; (+1/0) at 0.69 eV. That puts (+2/+1) 0.20 eV and (+1/0) 0.05 eV below HSE06's conduction-band bottom.", "At a charge of 0, its 3 nearest Ru (at first 2.67 Å away) move about 0.1 Å outwards, and its nearest Te (at first 2.82 Å away) moves about 0.4 Å inwards. At a charge of +1, with one unpaired electron and 85% of the atoms' spin on one Te and three Ru, its 3 nearest Ru (at first 2.67 Å away) move about 0.15 Å outwards, and its nearest Te (at first 2.82 Å away) moves about 0.1 Å inwards. At a charge of +2, its 3 nearest Ru (at first 2.67 Å away) move about 0.15 Å outwards, and its nearest Te (at first 2.82 Å away) moves about 0.05 Å outwards.", "That near the valence-band top, and at so high a charge, (+2/+1) may not lie in the gap at all, given the error of the correction for the cell's size.", "The charge +1 is stable by only 0.11 eV, which is within this method's error, so it may not be stable at all.", "The remaining notes are on the crystal's structure and ground state.", "The crystal lies 11 meV per atom above another structure of this formula, a measured one (COD 1528256) in space group Pnnm.", "In r²SCAN, a gap as narrow as this crystal's is often half the real one, or less."]}, "run_times": {"this_property": ["Our DFT code, r²SCAN DFPT permittivity and Born charges with their ground state (12 atoms, 128 k-points, further k-points of its own for the field's response): 1.9 min on 4 vCPUs (Intel Xeon 6975P-C).", "Our DFT code, RPA@r²SCAN dielectric matrix at one q-point with its ground state (12 atoms, 4 k-points, 1,115 empty bands, 150 eV screening cutoff): 22 s on 16 vCPUs (AMD EPYC).", "Our DFT code, DD-RSH-CAM single point, 2 runs (12 atoms, 54 k-points): 43 to 49 s each on 16 vCPUs (AMD EPYC).", "Our DFT code, DD-RSH-CAM's screened stand-in single point with band energies, 2 runs (12 atoms, 54 k-points, bands at 2 k-points): 78 to 80 s each on 16 vCPUs (AMD EPYC).", "Our DFT code, r²SCAN single point (12 atoms, 32 k-points): 6 s on 4 vCPUs (AMD EPYC).", "Our DFT code, HSE06 single point with band energies (12 atoms, 54 k-points, bands at 2 k-points): 60 s on 16 vCPUs (AMD EPYC).", "Our DFT code, HSE06 single point (12 atoms, 54 k-points): 33 s on 16 vCPUs (AMD EPYC).", "Our DFT code, r²SCAN single point with band energies (12 atoms, 5×5×5 k-mesh, bands at 4 k-points): 8 s on 4 vCPUs (AMD EPYC).", "Our DFT code, r²SCAN DFPT permittivity and Born charges with their ground state (12 atoms, 32 k-points): 7.3 min on 4 vCPUs (AMD EPYC).", "Our DFT code, r²SCAN DFPT Γ-point phonons with their ground state (12 atoms, 32 k-points): 5.4 min on 16 vCPUs (AMD EPYC).", "pydefect, finite-size charge corrections, 16 runs: 2 to 3 s each on 4 vCPUs, summing to 34 s.", "Our DFT code, DD-RSH-CAM single point of the perfect supercell for the step to the valence-band top (48 atoms, 1 k-point): 24 s on 16 vCPUs (Intel Xeon).", "Our DFT code, DD-RSH-CAM single point with band edges for the step to the valence-band top (12 atoms, 64 k-points): 29 s on 16 vCPUs (Intel Xeon).", "Its runs, timed or not, include those on the perfect crystal, and the semilocal search for the defect's structures."]}}